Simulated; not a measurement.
{"formula": "Sc3Rh5Si2", "space_group": "P4/mbm", "property": "Bader charges", "method": {"name": "r²SCAN, with Bader's analysis of the density", "program": "our DFT code", "known_error": "In our tests on over 100 crystals, our DFT code's and VASP's mean charges of an element differed by 0.01 e in the median, and by about 0.3 e at most, in perchlorates, where our DFT code's match a calculation with all the electrons."}, "notes": ["Sites are numbered by element in the order of the structure's list, and are given only where an element's atoms differ by 0.05 e or more.", "A Bader charge is not an oxidation state: in a salt it's usually smaller, and in an alloy it also counts how the atoms share the space.", "Our own script averages the atoms' charges, and gives any maximum of the density on a bond between two like atoms of a non-metal or metalloid to those atoms.", "Electrons between the atoms, as in an electride, count as an atom's unless the density has a maximum there."], "values": {"mean_charges_e": {"Sc": 1.64, "Rh": -1.27, "Si": 0.72}, "charges_of_unlike_sites_e": {"Sc1": 1.57, "Sc2": 1.68, "Rh1": -1.13, "Rh2": -1.31}, "mean_basin_volumes_Å3": {"Sc": 10.5, "Rh": 20.7, "Si": 10.4}}, "structure": {"cell": {"a": 9.541, "c": 3.423}, "sites": [["Sc", "2a", 0, 0, 0], ["Sc", "4g", 0.1723, 0.6723, 0], ["Rh", "2c", 0, 0.5, 0.5], ["Rh", "8j", 0.071, 0.214, 0.5], ["Si", "4g", 0.3738, 0.8738, 0]], "relaxed_in": "r²SCAN", "starting_structure": "a calculated one from the Alexandria database"}, "ground_state": {"method": "r²SCAN", "program": "our DFT code", "energy_above_hull_meV_per_atom": 3, "magnetic_order": "none"}, "run_times": {"this_property": ["Our DFT code, r²SCAN single point with Bader charges (20 atoms, 288 k-points): 25 s on 16 vCPUs (AMD EPYC)."]}}